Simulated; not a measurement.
{"capacitor": "A film of wurtzite GaN (0001), 8 cation planes thick, at the polar bulk's lattice, between Al(111) electrodes", "model": "It's a periodic stack at 0 K, which starts as one domain with abrupt, coherent interfaces, though the search may move their outermost anions. One slab of the electrode joins the film's top to the next image's bottom, which shorts the capacitor. The cell's area is 26.3 Å², each plane has 3 of the film's cations, and the electrodes are strained onto it. Unless a change is named, the film starts stoichiometric, in whole bilayers. Polarisation is counted from the flat, layered form's, so it points to the metal-polar face.", "method": "Plane-wave PAW DFT in VASP 6.6.1 at 520 eV, with 6 irreducible k-points, Gaussian smearing of 0.15 eV and no spin. For each face the learned potential PET-MAD proposed structures, from a basin-hopping search of the registry and the outermost atoms' places, at one orientation of the electrode. Where it found several low ones, they were ranked by three DFT steps each, in a film of 6 cation planes whose middle was held as in the bulk. The whole stack's atoms and its third cell vector were then relaxed in r²SCAN+rVV10, with PET-MAD proposing the steps. Every other method is a single point on that structure. A barrier is the distance from the Fermi level to the film's band edge, extrapolated to its outermost cations along the straight line of the electrostatic potential at its middle's atoms, whose slope is the field. In a polar (001) fluorite that line is fitted with a tail from each face, which falls to 31% a plane, so its field is the one that the middle would have without the faces' distortions. r²SCAN+rVV10's edges are those of a crystal that repeats the film's middle, on a Γ-centred mesh and without spin–orbit coupling. Each other method's edges are those, moved by its difference from r²SCAN+rVV10 in the bulk. r²SCAN+rVV10, PBEsol, LDA and RPBE, whose gaps are too small, are each self-consistent in the whole stack. The values with HSE06's edges keep r²SCAN+rVV10's potential and Fermi level in the stack. The polarisation is the Berry phase of the crystal that repeats the middle, and the displacement field adds the electrons' response to the film's field, by PBEsol's optical permittivity. A layer's offset is null where it lacks a fifth or more of the bulk's anions. A contact is a pair within 1.2 times the sum of its covalent radii, and isn't a bond where anions lie between two metals.", "known_errors": "These ideal interfaces miss our marks against measured ones, which are rough, oxidised and full of defects. Our 52 barriers with HSE06's edges are a mean of 0.6 eV (28%) off, counting three that we couldn't calculate as wholly wrong, and their changes between electrodes 0.47 eV (94%), with 71% of signs right. In GaN the Fermi level always came out too near the valence band, by up to 1.2 eV. In our own tests, HSE06 in the whole stack differed from its edges alone by a mean of 0.15 eV, and by up to 0.7 (25%). An electrode twice as thick moved two stacks' barriers by up to 0.07 eV (3%), and Quantum ESPRESSO matched VASP's PBEsol barriers to a mean of 0.01 eV (under 1%). The barriers' changes on switching also miss our mark. Eight are a mean of 0.7 eV (130%) from measured ones, which is worse than guessing no change. SrRuO₃'s screening length on BaTiO₃ is 2.1 and 3.4 times two measured ones. An electrode twice as thick moved two stacks' changes by 0.05 eV (14 and 10%). Faces of nearly the same energy can have very different barriers, and the search can miss a lower one. Between HfO₂, Hf₀.₅Zr₀.₅O₂ and ZrO₂ on one electrode, beyond the usual shift between those films, 30% of the barriers differed by over 0.25 eV (14% of their mean), and the worst by 2.5 eV, which can reverse the change on switching. So such a difference may come from the face that was found, and not from the film or electrode.", "numerical_checks": "The relaxation took 14 DFT points, and left a largest force of 0.016 eV/Å. A single point with spin ended with no moment over 0.05 µB. A finer k-mesh moves PBEsol's barriers by up to 0.153 eV (8.0% of its gap), and the voltage across the film from 0.145 to 0.015 V (by 90%).", "doubts": ["Some of these results are doubtful; see the notes after them."], "the_film's_bulk": {"lattice": "stress-free", "atoms_in_its_cell": 4, "that_cell's_r²SCAN+rVV10_edges_A": [3.181, 3.181, 5.181], "angles_deg": [90.0, 90.0, 120.0], "gaps_eV": {"r²SCAN+rVV10": 2.32, "PBEsol": 1.91, "LDA": 1.96, "RPBE": 2.01, "TASK": 3.0, "HSE06": 3.25}, "the_polar_phase's_r²SCAN+rVV10_polarisation_across_the_film_uC_per_cm2": 133.9, "its_PBEsol_optical_permittivity": 5.9}, "the_electrodes": {"crystal": "fcc Al", "face": "Al(111)", "r²SCAN+rVV10_bulk_a_b_c_A": [3.984, 3.984, 3.984], "principal_strains_to_fit_the_film_percent": [-2.2, -2.2], "atomic_planes": 5, "atoms_in_its_first_plane": {"Al": 4}}, "on_switching": {"about": "The downward state is the upward one inverted. Each polarity has its own lowest interfaces, so these include any change in their bonding or registry, which a real electrode may not follow. The effective screening length is ε₀ times the barrier's change over the displacement field's, and is negative where that bonding outweighs the imperfect screening.", "either_electrode": {"electron_barrier_with_the_polarisation_pointing_away_less_towards_it_eV": {"r²SCAN+rVV10": -0.18, "PBEsol": -0.15, "LDA": -0.13, "RPBE": -0.16, "the_methods_agree_in_sign": "yes", "PBEsol_on_a_finer_k-mesh": -0.02}, "r²SCAN+rVV10_effective_screening_length_A": -0.006}}, "polarised_upwards": {"outcome": "It stays polar, with 100% of the bulk's polarisation across its middle.", "between_the_outermost_cation_planes_A": 18.18, "barriers_at_the_bottom_and_top_eV": {"HSE06's edges on r²SCAN+rVV10's line-up": {"for_electrons": [1.01, 1.19], "for_holes": [2.25, 2.07]}, "r²SCAN+rVV10": {"for_electrons": [0.64, 0.82], "for_holes": [1.69, 1.51]}, "PBEsol": {"for_electrons": [0.4, 0.55], "for_holes": [1.52, 1.37]}, "LDA": {"for_electrons": [0.47, 0.61], "for_holes": [1.5, 1.37]}, "RPBE": {"for_electrons": [0.46, 0.62], "for_holes": [1.56, 1.4]}, "PBEsol_on_a_finer_k-mesh": {"for_electrons": [0.56, 0.57], "for_holes": [1.36, 1.35]}}, "upward_field_in_the_film_MV_per_cm": {"r²SCAN+rVV10": 1.0, "PBEsol": 0.8, "LDA": 0.7, "RPBE": 0.9}, "r²SCAN+rVV10_in_the_middle": {"upward_polarisation_of_its_structure_at_no_field_uC_per_cm2": 134.1, "upward_displacement_field_uC_per_cm2": 134.7, "strain_across_the_film_percent": -0.1}, "r²SCAN+rVV10_cation_planes_from_the_bottom": {"height_A": [0.0, 2.6, 5.19, 7.78, 10.37, 12.95, 15.54, 18.18], "cations'_offset_above_their_layer's_anions_A": [3.47, 0.64, 0.64, 0.64, 0.64, 0.64, 0.64, 0.69], "that_offset_in_the_bulk_A": [0.64, 0.64, 0.64, 0.64, 0.64, 0.64, 0.64, 0.64], "states_at_the_Fermi_level_per_eV_and_cation": [0.032, 0.002, 0.00026, 5.8e-05, 0.00014, 0.00096, 0.011, 0.064], "cations'_mean_Bader_charge_e": [0.03, 1.61, 1.62, 1.62, 1.62, 1.62, 1.61, 1.05]}, "r²SCAN+rVV10_interfaces": {"bottom": {"outermost_cations_to_the_electrode's_first_plane_A": 3.15, "that_plane's_buckling_A": 2.45, "outermost_non-metals'_heights_beyond_those_cations_A": {"N": [3.18, 3.33, 3.89]}, "contacts_from_the_film_to_the_electrode": [{"pair": "N–Al", "per_nm2": 41.8, "shortest_and_mean_A": [1.83, 1.9]}, {"pair": "Ga–Al", "per_nm2": 11.4, "shortest_and_mean_A": [2.49, 2.52]}], "this_face_has_reacted": "The electrode took 3 of the film's N in each cell, against 3 of its cations in a plane.", "Bader_charge_of_the_electrode's_nearer_half_e_per_nm2": 31.44, "outermost_non-metals'_mean_Bader_charges_e": {"N": -2.41}, "search": "PET-MAD relaxed 192 structures, and DFT tried 3. In J/m² over the chosen one they had 0.00, 0.05, 0.09 in r²SCAN+rVV10, roughly, and 0.00, 0.04, 0.17 on PET-MAD."}, "top": {"outermost_cations_to_the_electrode's_first_plane_A": 2.53, "that_plane's_buckling_A": 0.04, "outermost_non-metals'_heights_beyond_those_cations_A": {"N": [-0.71, -0.7, -0.65]}, "contacts_from_the_film_to_the_electrode": [{"pair": "Ga–Al", "per_nm2": 11.4, "shortest_and_mean_A": [2.65, 2.68]}], "Bader_charge_of_the_electrode's_nearer_half_e_per_nm2": 1.62, "outermost_non-metals'_mean_Bader_charges_e": {"N": -1.58}, "search": "PET-MAD relaxed 192 structures, and DFT tried 3. In J/m² over the chosen one they had 0.02, 0.00, 0.28 in r²SCAN+rVV10, roughly, and -0.00, 0.00, 0.24 on PET-MAD."}}, "r²SCAN+rVV10_structure": {"formula": "N24Ga24Al20", "cell_A": [[0.0, 5.51, 0.0], [-4.772, 2.755, 0.0], [-0.781, 1.992, 34.264]], "atoms_x_y_z_A": "Al -3.91 6.03 -6.49; Al -3.97 3.28 -6.48; Al -1.55 1.94 -6.48; Al -1.54 4.67 -5.91; N -1.55 4.67 -3.89; Al -1.58 2.77 -3.77; Al -4.67 2.83 -3.76; Al -3.17 5.64 -3.76; N -3.14 1.91 -3.33; N -4.73 4.67 -3.18; Al -4.73 4.69 -1.32; Ga -4.69 7.99 -0.02; Ga -1.89 2.74 0.01; Ga -2.79 5.53 0.01; N -4.72 8.17 1.95; N -3.11 5.42 1.96; N -1.55 2.67 1.97; Ga -4.72 6.33 2.59; Ga -1.53 6.34 2.61; Ga -3.14 3.59 2.61; N -4.72 6.34 4.55; N -1.54 6.35 4.56; N -3.14 3.59 4.56; Ga -4.72 8.18 5.19; Ga -1.54 2.67 5.19; Ga -3.13 5.43 5.19; N -4.73 8.18 7.14; N -1.54 2.67 7.14; N -3.14 5.43 7.14; Ga -1.54 6.35 7.78; Ga -3.14 3.59 7.78; Ga -4.73 6.35 7.78; N -1.55 6.35 9.73; N -3.14 3.59 9.73; N -4.73 6.35 9.73; Ga -3.14 5.43 10.36; Ga -4.73 8.19 10.37; Ga -1.55 2.68 10.37; N -3.14 5.43 12.31; N -4.73 8.19 12.32; N -1.55 2.68 12.32; Ga -1.55 6.35 12.95; Ga -3.14 3.60 12.95; Ga -4.73 6.35 12.95; N -1.56 6.35 14.90; N -3.14 3.60 14.90; N -4.73 6.35 14.90; Ga -4.73 8.19 15.53; Ga -1.56 2.68 15.54; Ga -3.15 5.43 15.56; N -4.74 8.19 17.47; N -1.56 2.68 17.48; N -3.15 5.44 17.53; Ga -1.53 6.36 18.17; Ga -3.15 3.58 18.18; Ga -4.76 6.36 18.19; Al -3.12 5.31 20.69; Al -3.12 2.59 20.71; Al -0.69 3.91 20.72; Al -0.77 1.17 20.72; Al -4.68 8.05 23.05; Al -4.69 5.32 23.06; Al -2.29 6.67 23.08; Al -2.31 3.93 23.11; Al -1.52 5.30 25.46; Al -1.52 2.53 25.46; Al -3.89 3.91 25.47; Al -3.90 6.66 25.49"}}, "notes_on_the_results": {"doubts": ["In this stack, the bottom electrode's plane 2, counted from the film, slid over the next by 1.6 Å, out of its crystal's stacking.", "In this stack, the bottom electrode's plane 1, counted from the film, rearranged, with atoms 1.3 Å (rms) from its crystal's sites.", "In this stack, the bottom face reacted in the search and isn't abrupt, as the electrode took 3 of the film's N in each cell, against 3 of its cations in a plane.", "In this stack, a finer k-mesh moves PBEsol's barriers by up to 0.153 eV (8.0% of its gap), and the voltage across the film from 0.145 to 0.015 V (by 90%)."]}, "run_times": ["r²SCAN+rVV10 relaxation of the film's bulk crystal in VASP (4 atoms): 376 s on 32 vCPUs (AMD EPYC).", "r²SCAN+rVV10, PBEsol, LDA, RPBE, TASK band edges of the film's bulk crystal in VASP (4 atoms): 32 s on 32 vCPUs (AMD EPYC).", "HSE06 band edges of the film's bulk crystal in VASP (4 atoms): 191 s on 32 vCPUs (AMD EPYC).", "r²SCAN+rVV10 Berry phases and PBEsol optical permittivity of the film's bulk crystal in VASP (4 atoms): 230 s on 32 vCPUs (AMD EPYC).", "r²SCAN+rVV10 relaxation of an electrode's bulk crystal in VASP (4 atoms): 194 s on 16 vCPUs (AMD EPYC).", "search for an interface's structure with the learned potential PET-MAD, 2 runs (44 atoms): 186 to 235 s each on 32 vCPUs (AMD EPYC).", "first relaxation of a capacitor with the learned potential PET-MAD, 6 runs (56 to 68 atoms): 9 to 21 s each on 8 vCPUs (AMD EPYC).", "r²SCAN+rVV10 relaxation of a capacitor in VASP, with steps from PET-MAD, 7 runs (56 to 68 atoms): 763 to 3,105 s each on 32 vCPUs (AMD EPYC, Intel Xeon).", "r²SCAN+rVV10 single point of a capacitor in VASP, with Bader charges by critic2 (68 atoms): 414 s on 32 vCPUs (AMD EPYC).", "PBEsol, LDA, RPBE single points of a capacitor in VASP (68 atoms): 296 s on 32 vCPUs (AMD EPYC).", "PBEsol single point of a capacitor in VASP (68 atoms): 282 s on 32 vCPUs (AMD EPYC).", "r²SCAN+rVV10 single point of a capacitor with spin in VASP (68 atoms): 1,151 s on 32 vCPUs (AMD EPYC).", "single points of a capacitor in VASP, with no result: 845 s on 32 vCPUs (AMD EPYC).", "r²SCAN+rVV10 band edges and Berry phase of a crystal that repeats the film's middle in VASP (4 atoms): 46 s on 32 vCPUs (AMD EPYC)."]}